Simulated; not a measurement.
{"formula": "Au4Zn2Sn3", "space_group": "C2/m", "property": "Mössbauer parameters", "of": {"nucleus": "119Sn"}, "method": {"name": "r²SCAN", "program": "dft", "known_error": "In our tests its isomer shifts missed 27 measured ones by 0.12 mm/s on average, and its splittings were typically a quarter off, and too large for tin(II)."}, "notes": ["The parameters are for atoms at rest. Velocities are for the γ ray of 23.87 keV. The splitting has the sign of eQVzz, for the excited level's tabulated quadrupole moment Q of −132 mb (Stone, IAEA, INDC(NDS)-0833, 2021). A site's number counts its element's sites in the structure's order.", "The isomer shift is against CaSnO₃ or SnO₂, from the density at the nucleus by a straight line that is fitted to the measured shifts of 27 sites. How well it ranks similar crystals hasn't been tested.", "Spin–orbit coupling is left out, which can move the gradients at and beside Au and Sn. In our tests it moved some heavy elements' by next to nothing, and Bi's in Bi₂Se₃ by over half."], "values": {"sites": {"Sn1": {"isomer_shift_mm_per_s": 2.93, "quadrupole_splitting_mm_per_s": -1.04, "Vzz_1e21_V_per_m2": 12.5, "asymmetry": 0.05, "Vzz_axis": "at 82° to its shortest bond (to Au)"}, "Sn2": {"isomer_shift_mm_per_s": 2.51, "quadrupole_splitting_mm_per_s": 0.56, "Vzz_1e21_V_per_m2": -6.51, "asymmetry": 0.54, "Vzz_axis": "along c"}}, "mean_isomer_shift_mm_per_s": 2.65}, "structure": {"cell": {"a": 10.808, "b": 4.024, "c": 8.842, "beta": 101.68}, "sites": [["Au", "4i", 0.1175, 0, 0.6063], ["Au", "4i", 0.301, 0, 0.8964], ["Zn", "4i", 0.3616, 0, 0.1965], ["Sn", "2a", 0, 0, 0], ["Sn", "4i", 0.3841, 0, 0.618]], "relaxed_in": "r²SCAN", "starting_structure": "a calculated one from the Alexandria database"}, "ground_state": {"method": "r²SCAN", "program": "dft", "energy_above_hull_meV_per_atom": 104, "magnetic_order": "none"}, "notes_on_the_results": {"notes": ["By Löwdin's projections, Sn1's valence shell holds 1.87 s and 2.70 p electrons, of which the p orbital along the axis of Vzz holds 0.84 electrons, and the two across it 0.93 each on average; Sn2's valence shell holds 1.76 s and 2.77 p electrons, of which the p orbital along the axis of Vzz holds 0.96 electrons, and the two across it 0.90 each on average. These counts move charge from anions to cations, so they compare only between sites with like neighbours, and to about 0.03 electron. In our tests an imbalance of under 0.2 electron followed the gradient poorly. In a few test crystals an s electron was worth about +3.6 mm/s of shift, and a p electron −0.4."]}, "run_times": {"this_property": ["r²SCAN single point with electric field gradients, 2 runs (9 atoms): 16 s (1,176 k-points) and 53 s (2,430 k-points) on 16 vCPUs.", "r²SCAN single point (9 atoms, 480 k-points): 23 s on 16 vCPUs (AMD EPYC).", "Together these used 25 vCPU-minutes."]}}